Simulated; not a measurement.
{"material": "amorphous SiO₂/largely crystalline HfO₂ with an oxide layer of Nb, at 10.9×10¹⁴ cations/cm²", "family": "thinner and thicker dipole layers between amorphous silica and largely crystalline hafnia", "design": {"dopant": "Nb", "codopant": null, "share": 50, "cations": 12}, "added_cations_1e14_per_cm2": {"Nb": 10.88}, "method": "Learned potentials made this structure. NEP89 quenched the two films, and PET-MAD relaxed them, and then, with every mass set to 25 u, melted the middle of the stack at 5000 K, held it at 3200 K for 4.5 ps, cooled it to 1400 K in 9 ps and then to 100 K, and relaxed it. r²SCAN at 500 eV (PAW, Γ point, dipole correction) then relaxed it for up to 12 steps, towards 0.12 eV/Å. Atoms tagged 0 stayed where the potentials put them, and those tagged 2 moved as one body. The undoped stacks' and crystalline oxides' values were calculated beforehand in the DFT code, with the same PAW files. A threshold shift is the vacuum step of a blank, which is the same stack with a layer of HfO₂, less this stack's. The blank's layer has as many cations as this one. What HSE06 adds to the blank is taken from a blank with eight. No cell was tested for whether bonds still join the silica to the hafnia.", "check_against_measurements": "At this dose the method failed its check. With La, Al and Y, mean shifts from the blank were 0.37 V off, where predicting no shift gives 0.29, though the three came out in the measured order. From the stack with no layer, which wasn't the check's zero, they were 0.20 V off. The measured values were interpolated or scaled from other doses, and the other elements and quantities are unchecked at this one. No measured shift was compared for Nb.", "limits": "There is no silicon channel, gate metal or fixed charge, and the layer was put at the interface by hand. The potentials have no explicit long-range electrostatics. PET-MAD's energies favour large dipoles more than r²SCAN's do, so it probably exaggerates differences between layers. The slab's free faces can set its gap. The melt's height is fixed by an assumed volume for each oxide, which the added thickness mostly repeats.", "note": "This is one small glass. Its step scatters from glass to glass by 0.6 to 1.2 V, depending on the layer, so only the mean of many is a prediction. A state's shares are as the DFT code divides it among the atoms, and another division would give other shares.", "zero_of_the_shifts": "The blank only adds HfO₂ to HfO₂, which should shift nothing, yet its vacuum step lies 0.41 ± 0.05 V from that of the stack with no layer, for an unknown cause. So the zero of these shifts is unsure by about that much, and those from the blank were mostly more negative than the measured ones.", "threshold_shift_of_all_cells_V": {"mean": -0.447, "standard_error": 0.063, "cells": 127, "mean_from_the_stack_with_no_layer": -0.03}, "r2SCAN": {"vacuum_step_hafnia_less_silica_eV": -0.674, "slab_gap_eV": 2.826, "highest_filled_state_shares": {"O": 0.95, "Si": 0.0, "Hf": 0.05, "Nb": 0.0}, "lowest_empty_state_shares": {"O": 0.34, "Si": 0.02, "Hf": 0.0, "Nb": 0.63}, "threshold_shift_V": -1.04, "largest_force_left_eV_per_angstrom": 0.114, "dopants": {"Nb": {"effective_coordination_number": 4.71, "oxygen_bond_angstrom": 1.921, "share_of_its_oxygens_on_Si": 0.2, "share_of_its_oxygens_on_Hf": 0.57}}, "Si_O_Si_bridges": 45, "oxygens_on_one_Si": 7, "O_O_bonds": 0}, "structure_from_the_learned_potentials": {"cell_angstrom": [10.5, 10.5, 31.0], "elements": "O Si Si O O Si Si O O Si O O O O O O Si Si O O O O O Si O O O O O Si O O Si Si Si O O O O O Si O Si O O Si O Si O O O O O O Si Si Si O Si O Si O O O O O Si Si Si O O O O O O O Hf O O Hf Hf O Hf O Hf O O Hf O O O Hf O O Hf O Hf O O Hf O O O O Hf O O O Hf Hf O O O Hf O Hf O Hf O O O Hf O Hf O Hf O O O Hf O O Hf O O Hf O Hf O O O Hf O O O O O O O O O O O Nb O O O Nb O Nb O O O O O Nb O Nb O Nb O Nb Nb O O O Nb Nb Nb O O O O O Nb O", "tags": "011101101001001000001100111100000101100011010011010001100011010011011000122121121211212112122221111211222212211222212111211221121211122122112122111111111111111111111111111111111111111111", "positions_angstrom": [[3.617, 1.126, 7.161], [0.638, 0.478, 11.225], [8.534, 1.642, 11.624], [8.349, 1.06, 10.108], [2.63, 7.328, 5.335], [0.781, 7.986, 10.994], [3.576, 0.671, 10.784], [6.095, 4.151, 5.572], [6.507, 4.224, 20.162], [1.507, 3.139, 5.957], [9.418, 0.23, 5.788], [4.105, 9.877, 9.9], [2.141, 4.634, 5.718], [0.182, 6.115, 5.78], [6.247, 3.134, 9.984], [10.441, 2.784, 5.625], [6.279, 2.517, 5.762], [1.749, 6.162, 6.111], [7.219, 9.412, 6.64], [8.988, 1.961, 7.711], [4.836, 0.983, 11.761], [10.084, 1.372, 12.086], [2.459, 2.173, 5.061], [8.832, 9.543, 6.741], [5.825, 5.566, 10.495], [6.395, 9.435, 11.183], [8.149, 7.09, 12.603], [0.436, 1.952, 17.657], [9.32, 8.074, 6.345], [2.61, 7.685, 8.43], [4.846, 8.746, 6.101], [6.202, 2.205, 7.361], [6.778, 5.261, 6.562], [5.9, 8.834, 14.877], [9.443, 6.507, 6.716], [0.375, 0.928, 9.657], [8.149, 3.175, 11.66], [1.699, 2.822, 7.552], [9.465, 6.393, 8.348], [7.808, 2.2, 5.31], [4.341, 6.163, 10.184], [8.221, 5.228, 10.302], [3.26, 8.761, 5.878], [0.442, 4.89, 10.097], [5.09, 1.649, 5.045], [9.194, 1.832, 6.087], [3.11, 1.75, 9.698], [6.09, 0.105, 12.341], [9.324, 9.931, 8.24], [6.687, 4.887, 12.554], [3.969, 6.852, 8.744], [2.619, 8.9, 7.356], [6.53, 4.688, 8.062], [9.911, 7.244, 10.611], [7.09, 4.22, 10.945], [3.077, 2.262, 8.188], [6.088, 8.315, 7.008], [6.265, 6.781, 6.517], [9.624, 5.847, 9.843], [1.835, 8.171, 9.757], [3.602, 1.123, 5.53], [0.03, 6.688, 14.613], [8.343, 5.433, 6.217], [1.749, 6.509, 7.718], [7.479, 0.859, 12.562], [8.418, 1.366, 18.896], [5.746, 3.326, 8.439], [9.409, 0.902, 8.907], [5.354, 8.868, 10.06], [5.972, 8.356, 8.64], [3.092, 10.142, 5.028], [4.138, 3.494, 8.288], [1.118, 2.693, 22.27], [0.186, 7.917, 23.949], [0.234, 9.668, 25.904], [6.692, 9.686, 22.352], [1.6, 9.666, 24.429], [4.173, 2.7, 21.789], [4.189, 9.689, 21.627], [6.849, 2.659, 24.447], [0.47, 7.902, 21.666], [5.438, 0.914, 23.959], [7.846, 2.6, 20.684], [10.045, 9.854, 20.167], [9.441, 4.41, 25.539], [8.923, 8.087, 21.582], [8.293, 9.664, 25.969], [0.468, 4.473, 21.526], [10.153, 6.24, 20.337], [7.96, 4.409, 24.16], [2.315, 4.46, 20.192], [6.849, 6.16, 24.447], [3.036, 9.664, 25.963], [8.295, 6.164, 25.969], [1.6, 2.665, 24.426], [6.652, 7.909, 20.507], [5.216, 8.027, 21.865], [5.81, 3.594, 17.144], [2.597, 3.354, 17.14], [6.852, 9.661, 24.443], [9.592, 9.952, 17.239], [1.239, 1.4, 19.96], [5.479, 2.66, 25.919], [5.433, 4.409, 23.961], [1.599, 6.166, 24.429], [2.715, 7.916, 24.145], [8.538, 4.026, 17.762], [7.963, 7.911, 24.156], [9.439, 7.912, 25.539], [5.191, 4.376, 21.804], [6.65, 6.038, 22.364], [5.435, 7.905, 23.96], [8.294, 2.659, 25.972], [9.441, 0.913, 25.538], [5.48, 6.158, 25.92], [1.139, 6.521, 16.275], [0.183, 4.415, 23.947], [5.131, 0.931, 21.871], [5.976, 0.874, 17.253], [4.68, 8.695, 15.884], [0.236, 2.665, 25.904], [4.349, 2.14, 17.06], [6.666, 2.735, 22.32], [4.182, 4.413, 25.541], [5.478, 9.662, 25.91], [7.912, 7.666, 17.142], [1.226, 6.148, 22.373], [2.717, 0.914, 24.143], [3.862, 7.909, 18.527], [4.182, 7.912, 25.541], [4.239, 6.238, 21.335], [0.241, 4.657, 16.859], [0.38, 0.874, 21.728], [2.713, 4.418, 24.145], [0.235, 6.164, 25.905], [7.877, 9.728, 20.604], [0.188, 0.919, 23.947], [4.183, 0.912, 25.539], [8.917, 4.108, 14.848], [8.921, 1.139, 21.56], [7.966, 0.912, 24.152], [8.071, 6.36, 20.957], [3.036, 2.665, 25.956], [3.036, 6.167, 25.96], [0.1, 3.82, 19.516], [2.02, 8.268, 16.05], [1.534, 7.004, 12.066], [6.271, 6.548, 17.196], [5.679, 9.999, 13.768], [2.458, 5.355, 15.281], [2.221, 3.826, 12.936], [7.564, 9.246, 18.557], [9.839, 6.991, 17.374], [9.033, 5.846, 14.043], [2.072, 7.731, 20.489], [0.3, 9.424, 11.509], [8.891, 4.29, 21.406], [7.726, 0.429, 17.444], [5.783, 7.484, 13.864], [2.378, 3.558, 14.857], [3.669, 2.143, 19.026], [8.029, 6.633, 15.344], [0.727, 2.666, 15.102], [6.498, 0.907, 20.426], [1.672, 6.156, 18.264], [3.021, 6.484, 19.526], [3.177, 5.313, 10.799], [0.26, 0.17, 18.49], [3.928, 2.61, 15.074], [9.684, 3.043, 16.213], [1.24, 9.667, 22.328], [1.378, 5.105, 11.789], [6.212, 4.999, 18.223], [2.212, 0.549, 11.65], [7.216, 9.113, 15.808], [8.499, 1.608, 16.092], [2.001, 2.962, 18.921], [6.424, 6.714, 12.297], [9.832, 5.279, 18.487], [10.248, 5.002, 12.622], [3.376, 0.401, 16.765], [1.719, 9.631, 18.317], [7.995, 6.153, 18.934], [4.526, 5.306, 18.838], [3.268, 9.1, 17.108], [4.806, 7.594, 11.014]]}, "structure_after_r2SCAN": {"cell_angstrom": [10.5, 10.5, 31.0], "elements": "O Si Si O O Si Si O O Si O O O O O O Si Si O O O O O Si O O O O O Si O O Si Si Si O O O O O Si O Si O O Si O Si O O O O O O Si Si Si O Si O Si O O O O O Si Si Si O O O O O O O Hf O O Hf Hf O Hf O Hf O O Hf O O O Hf O O Hf O Hf O O Hf O O O O Hf O O O Hf Hf O O O Hf O Hf O Hf O O O Hf O Hf O Hf O O O Hf O O Hf O O Hf O Hf O O O Hf O O O O O O O O O O O Nb O O O Nb O Nb O O O O O Nb O Nb O Nb O Nb Nb O O O Nb Nb Nb O O O O O Nb O", "tags": "011101101001001000001100111100000101100011010011010001100011010011011000122121121211212112122221111211222212211222212111211221121211122122112122111111111111111111111111111111111111111111", "positions_angstrom": [[3.617, 1.126, 7.161], [0.576, 0.449, 11.22], [8.467, 1.587, 11.621], [8.296, 1.01, 10.099], [2.63, 7.328, 5.335], [0.735, 7.95, 10.993], [3.508, 0.657, 10.77], [6.095, 4.151, 5.572], [5.92, 4.003, 19.99], [1.507, 3.139, 5.957], [9.418, 0.23, 5.788], [4.034, 9.855, 9.886], [2.141, 4.634, 5.718], [0.182, 6.115, 5.78], [6.236, 3.107, 9.974], [10.441, 2.784, 5.625], [6.279, 2.517, 5.762], [1.749, 6.162, 6.111], [7.219, 9.412, 6.64], [8.988, 1.961, 7.711], [4.762, 1.01, 11.732], [10.007, 1.307, 12.094], [2.459, 2.173, 5.061], [8.832, 9.543, 6.741], [5.706, 5.467, 10.591], [6.316, 9.476, 11.15], [7.892, 7.277, 12.518], [-0.013, 1.654, 17.514], [9.32, 8.074, 6.345], [2.61, 7.685, 8.43], [4.846, 8.746, 6.101], [6.202, 2.205, 7.361], [6.778, 5.261, 6.562], [5.518, 8.752, 14.779], [9.443, 6.507, 6.716], [0.338, 0.95, 9.665], [8.128, 3.131, 11.624], [1.699, 2.822, 7.552], [9.465, 6.393, 8.348], [7.808, 2.2, 5.31], [4.266, 6.13, 10.192], [8.154, 5.194, 10.221], [3.26, 8.761, 5.878], [0.381, 4.824, 10.044], [5.09, 1.649, 5.045], [9.194, 1.832, 6.087], [3.07, 1.745, 9.689], [5.99, 0.108, 12.32], [9.324, 9.931, 8.24], [6.824, 4.896, 12.56], [3.969, 6.852, 8.744], [2.619, 8.9, 7.356], [6.53, 4.688, 8.062], [9.876, 7.19, 10.61], [7.07, 4.2, 10.939], [3.077, 2.262, 8.188], [6.088, 8.315, 7.008], [6.265, 6.781, 6.517], [9.579, 5.806, 9.827], [1.814, 8.129, 9.765], [3.602, 1.123, 5.53], [-0.389, 6.307, 14.589], [8.343, 5.433, 6.217], [1.749, 6.509, 7.718], [7.38, 0.851, 12.569], [7.934, 0.986, 18.737], [5.746, 3.326, 8.439], [9.38, 0.898, 8.912], [5.309, 8.874, 10.035], [5.972, 8.356, 8.64], [3.092, 10.142, 5.028], [4.138, 3.494, 8.288], [0.554, 2.421, 22.105], [-0.415, 7.644, 23.763], [-0.366, 9.396, 25.718], [6.129, 9.399, 22.142], [1.0, 9.394, 24.243], [3.605, 2.401, 21.656], [3.645, 9.406, 21.403], [6.248, 2.387, 24.262], [-0.132, 7.644, 21.496], [4.837, 0.642, 23.773], [7.268, 2.306, 20.468], [9.53, 9.553, 20.03], [8.84, 4.138, 25.354], [8.326, 7.795, 21.376], [7.692, 9.392, 25.783], [-0.104, 4.196, 21.386], [9.573, 5.959, 20.171], [7.36, 4.137, 23.975], [1.892, 4.176, 20.132], [6.248, 5.888, 24.261], [2.435, 9.392, 25.778], [7.694, 5.891, 25.783], [0.999, 2.393, 24.241], [6.083, 7.602, 20.261], [4.693, 7.766, 21.672], [5.414, 3.293, 17.062], [2.161, 3.089, 17.099], [6.252, 9.389, 24.257], [9.199, 9.668, 17.071], [0.737, 1.113, 19.825], [4.878, 2.387, 25.734], [4.833, 4.137, 23.775], [0.998, 5.894, 24.243], [2.114, 7.644, 23.959], [8.24, 3.595, 17.613], [7.363, 7.639, 23.97], [8.838, 7.64, 25.353], [4.6, 4.081, 21.64], [6.078, 5.776, 22.169], [4.834, 7.633, 23.775], [7.693, 2.387, 25.787], [8.84, 0.641, 25.352], [4.879, 5.886, 25.734], [0.714, 6.292, 16.19], [-0.417, 4.143, 23.762], [4.579, 0.64, 21.674], [5.547, 0.574, 17.053], [4.27, 8.642, 15.75], [-0.364, 2.393, 25.719], [3.925, 1.842, 16.99], [6.096, 2.458, 22.11], [3.582, 4.141, 25.356], [4.878, 9.39, 25.724], [7.437, 7.309, 16.95], [0.647, 5.884, 22.189], [2.117, 0.642, 23.957], [3.312, 7.603, 18.359], [3.582, 7.64, 25.356], [3.683, 5.987, 21.131], [-0.18, 4.392, 16.682], [-0.187, 0.608, 21.573], [2.113, 4.146, 23.959], [-0.366, 5.891, 25.72], [7.344, 9.449, 20.375], [-0.412, 0.647, 23.761], [3.583, 0.64, 25.354], [8.61, 3.756, 14.684], [8.363, 0.887, 21.36], [7.365, 0.64, 23.967], [7.48, 6.059, 20.728], [2.436, 2.393, 25.77], [2.436, 5.894, 25.775], [-0.307, 3.541, 19.376], [1.57, 8.06, 15.896], [1.442, 6.992, 12.111], [5.736, 6.296, 16.978], [5.485, 9.962, 13.699], [2.16, 5.158, 15.368], [1.969, 3.795, 12.923], [7.142, 8.91, 18.358], [9.354, 6.703, 17.257], [8.637, 5.422, 13.905], [1.481, 7.495, 20.317], [0.239, 9.396, 11.464], [8.334, 3.981, 21.169], [7.303, 0.098, 17.206], [5.409, 7.41, 13.808], [2.042, 3.384, 14.843], [3.253, 1.822, 18.968], [7.588, 6.307, 15.132], [0.431, 2.44, 14.995], [5.946, 0.616, 20.216], [1.048, 5.812, 18.228], [2.459, 6.233, 19.421], [3.055, 5.348, 10.8], [-0.205, -0.145, 18.376], [3.571, 2.401, 15.025], [9.365, 2.677, 16.165], [0.659, 9.395, 22.157], [1.224, 5.099, 11.777], [5.605, 4.78, 18.067], [2.15, 0.526, 11.636], [6.852, 8.895, 15.709], [8.117, 1.287, 15.911], [1.601, 2.686, 18.869], [6.262, 6.725, 12.31], [9.399, 4.98, 18.328], [10.018, 5.024, 12.464], [2.851, 0.19, 16.685], [1.268, 9.352, 18.212], [7.469, 5.768, 18.695], [3.898, 5.032, 18.58], [2.807, 8.868, 16.965], [4.78, 7.579, 10.968]]}, "run_times": ["melt and quench of 2 cells with the learned potential PET-MAD, 64 runs (186 atoms): 3,165 to 6,610 s each on 4 vCPUs (AMD EPYC, Intel Xeon).", "r²SCAN relaxation, 128 runs (186 atoms): 113 to 1,153 s each on 16 vCPUs (AMD EPYC, Intel Xeon).", "HSE06 single point, 4 runs (186 atoms): 591 to 1,228 s each on 16 vCPUs (AMD EPYC, Intel Xeon)."]}